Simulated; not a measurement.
{"formula": "AcIBrF", "space_group": "R3m", "property": "refractive index and optical absorption", "method": {"name": "r²SCAN+rVV10 by independent particles, moved to HSE06's gap, without excitons, local fields, phonons or spin–orbit coupling", "program": "dft", "known_error": "In our tests on 54 crystals with direct gaps over 1.2 eV, it missed the refractive index measured below the gap by 3% on average, while Abbe numbers were about a quarter too high, and absorption near the edge was often only half the measured."}, "notes": ["Local fields would lower the index and the absorption most for light polarised perpendicular to its layers. In our tests on four layered semiconductors, that index less the one within the layers was 0.2 to 0.6 too high, so a large birefringence may be half the real one, and a small one many times too small or of the wrong sign. If p, d or f levels of I form a band edge, spin–orbit coupling mixes them, which can shrink the spread between polarisations.", "The onsets rest on HSE06's gap, which is too narrow in such halides, and leave out excitons, which lower a real edge and so take back part of that error. In our tests on five, that gap lay from 1.5 eV under the measured edge of absorption to 0.3 above it.", "Coordinates of k are in the reciprocal axes of the conventional cell.", "The remaining notes are on the crystal's structure and ground state.", "The gap of a halide in r²SCAN+rVV10 is typically 25 to 35% too narrow, by our tests.", "With spin–orbit coupling a gap in r²SCAN+rVV10 is usually too narrow, so it needn't be nearer the real one than the gap without."], "caution": "Some of these results are doubtful; see the notes after them.", "structure": {"cell": {"a": 4.393, "c": 22.377}, "sites": [["Ac", "3a", 0, 0, 0], ["I", "3a", 0, 0, 0.2309], ["Br", "3a", 0, 0, 0.4207], ["F", "3a", 0, 0, 0.667]], "relaxed_in": "r²SCAN+rVV10", "starting_structure": "a calculated one from the Alexandria database"}, "values": {"refractive_index_at_long_wavelengths": 1.93, "electronic_permittivity": 3.72, "refractive_index_at_589_nm": 1.97, "refractive_index_at_589_nm_by_polarisation": {"across c": 1.96, "along c": 1.99}, "birefringence_at_long_wavelengths": 0.025, "birefringence_at_589_nm": 0.028, "abbe_number": 29, "onset_of_direct_absorption_at_1_per_μm_eV": 4.59, "onset_above_band_gap_eV": 0.05, "onset_of_direct_absorption_at_10_per_μm_eV": 5.63, "direct_absorption_at_589_nm_per_μm": 0, "efficiency_of_an_ideal_solar_cell_0.5_μm_thick_by_direct_absorption_percent": 0.0}, "ground_state": {"method": "r²SCAN+rVV10", "program": "dft", "energy_above_hull_meV_per_atom": 10, "magnetic_order": "none"}, "notes_on_the_results": {"notes": ["Every transition is moved up by 0.55 eV, which makes the least direct gap 4.58 eV, as in HSE06. The band gap in HSE06 is 4.54 eV, and without phonons nothing is absorbed between the two.", "The transition across r²SCAN+rVV10's least direct gap, at the zone-boundary point k = (0, 0, 1.5), is allowed: its Kane energy 2|p|²/m is 2.52 eV, as a mean over polarisations (3.8 across c and 0.00 along c). That is summed over the 2 transitions within about 0.03 eV of the lowest.", "Some polarisation reaches 1 per μm at 4.58 eV, and at 5.05 eV all of them do, a spread of 0.47 eV. By axis, it is first reached at 4.58 eV across c and 5.05 eV along c.", "Up to 12 eV, the mean ε₂, smoothed by 0.1 eV, has a peak of 7.8 at 8.0 eV.", "Spin–orbit coupling, which is left out, narrows the least direct gap by 0.36 eV, and may move the onsets by as much."]}, "run_times": {"this_property": ["HSE06 single point with band energies (4 atoms, 49 k-points, bands at 2 k-points): 14 s on 16 vCPUs (Intel Xeon).", "r²SCAN+rVV10 single point with independent-particle optics, 2 runs (4 atoms, 196 k-points): 17 s (1 k-point for the optics, 24 empty bands) and 4.4 min (35 empty bands, k·p interpolation between the k-points) on 4 vCPUs (AMD EPYC).", "Together these used 22 vCPU-minutes."]}}